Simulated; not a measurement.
{"material": "amorphous Al₂O₃", "defect": "Au in place of Al", "method": "These results are calculated by density functional theory, in the hybrid HSE06 unless a key names another functional. The film is modelled by 6 periodic cells, with no surface, which were chosen from 8 for a low energy and a wide gap. First the learned potential PET-MAD-S 1.6 quenched them from the melt at about 60 K/ps, with springs to keep hot anions from pairing. r²SCAN then aged each by keeping whichever of over 100 local disturbances lowered it, and r²SCAN+rVV10 relaxed it to zero stress. Plain r²SCAN then relaxed its atoms once more. Each site is a random Al atom of a cell. The film only relaxes about the defect, and isn't melted or annealed with it, so an impurity that was there during growth may be bonded otherwise. Our plane-wave PAW DFT code relaxed each charge at fixed volume and spin, first in r²SCAN (500 eV) from distorted starts and from the neighbouring charges' structures, and then in HSE06 (450 eV) from the best of those, at the k-point (¼, ¼, ¼), with Γ too for the band edges. Spin–orbit coupling and zero-point motion are left out. Charged cells have Kumagai and Oba's correction, and vertical levels that of Gake et al., both in our own code, with the film's dielectric constants from perturbation theory in r²SCAN, at Γ in one to three of its cells.", "known_error": "In our tests, mostly on vacancies, H and main-group guests in oxides and nitrides, a site's thermodynamic level in HSE06 moved by 0.05 eV in VASP at the same structures (root mean square), by 0.2 in a cell four times as large, and by 0.2 with 60% more starts, which moved a mean of six sites by 0.1. Most hardly moved, and a few by 1 eV or more. Those starts moved HSE06's vertical levels by 0.4 eV, and formation energies in both HSE06 and r²SCAN by 0.2, apart from two sites in Si₃N₄. Where we compared them, HSE06's gaps of such cells lay from about 1.5 eV under measured ones (SiO₂ and AlN) to about 1 over (Nb₂O₅), so whether a level near an edge is in a real film's gap isn't settled.", "check_against_measurements": "In HSE06, eleven vertical levels in amorphous oxides were 0.9 eV from measured absorption, photoemission and detrapping energies (root mean square), which misses our bar of 0.6, though an absorption also has the attraction that these leave out. The error in a change was 1.2 eV, against 2.1 for predicting none. HSE06's thermodynamic levels in two silicate glasses failed against redox potentials in melts: under 80% of pairs were in order, and changes were worse than predicting none. A melt compensates each charge and these cells don't, and the errors follow the defect's charge, by about 1 eV for each unit.", "definitions": "A level is the Fermi level at which two relaxed charges are equal in energy, whatever barrier lies between them. A vertical level keeps the atoms of its first charge, and has no attraction between electron and hole. Each method's edges are its own highest filled and lowest empty levels of the same cell with nothing added. They can be tail states, and they and the film's own traps can lie on the miscoordinated atoms that a fast quench leaves. U is the level at which a charge gains an electron less that at which it loses one. It is given only at sites where every carrier is on or beside the defect, and the spin on the Au changes in both steps with no bond between anions made or broken, so its mean needn't be the difference of the mean levels. A carrier counts as spread if under about half of it lies in a sphere of 15 atoms' volume. So small a cell can't hold a shallow, hydrogen-like state. A state with no unpaired electron is spin-restricted. Each method has its own state of each charge, which is the lowest that it found, except that one with a spread carrier has to be 0.7 eV lower to count, and one with a carrier trapped elsewhere 0.5 eV. Charges that weren't tried can be lower, as the film itself can trap further carriers. A bond is any contact within 0.45 Å of the covalent radii's sum that no third atom bridges at over 80°. Formation energies have the Fermi level at the method's own valence edge, and exchange atoms with fcc Au and fcc Al. They leave out what the glass itself gained, where undoing the defect shows a gain. If the Au held all the change, its formal valence would be the charge plus 3.", "charges_tried": ["+1", "0", "−1", "−2"], "sites": 6, "levels": [{"charges": "+1/0", "above_valence_edge_in_hse06_ev": {"mean": 0.78, "standard_deviation": 0.29, "sites": 6}, "below_conduction_edge_in_hse06_ev": {"mean": 4.68, "standard_deviation": 0.37, "sites": 6}, "above_valence_edge_by_site_in_hse06_ev": [0.5, 0.71, 1.14, 0.56, 1.16, 0.63], "above_valence_edge_where_all_carriers_are_on_or_beside_the_defect_in_hse06_ev": {"mean": 0.74, "standard_deviation": 0.37, "sites": 3}, "above_valence_edge_in_r2scan_ev": {"mean": 0.06, "standard_deviation": 0.39, "sites": 6}, "notes_on_hse06": ["At 3 of the 6 sites a carrier lies mainly on the film's atoms beyond the defect's first neighbours at charge +1, in a trap that the film has anyway or that the defect made."]}, {"charges": "0/−1", "above_valence_edge_in_hse06_ev": {"mean": 2.41, "standard_deviation": 0.67, "sites": 6}, "below_conduction_edge_in_hse06_ev": {"mean": 3.06, "standard_deviation": 0.62, "sites": 6}, "above_valence_edge_by_site_in_hse06_ev": [3.24, 3.17, 1.61, 1.82, 2.26, 2.34], "above_valence_edge_in_r2scan_ev": {"mean": 1.64, "standard_deviation": 0.66, "sites": 6}}, {"charges": "−1/−2", "above_valence_edge_in_hse06_ev": {"mean": 2.88, "standard_deviation": 0.34, "sites": 6}, "below_conduction_edge_in_hse06_ev": {"mean": 2.58, "standard_deviation": 0.27, "sites": 6}, "above_valence_edge_by_site_in_hse06_ev": [3.22, 3.38, 2.52, 2.74, 2.75, 2.69], "above_valence_edge_in_r2scan_ev": {"mean": 2.08, "standard_deviation": 0.33, "sites": 6}}, {"charges": "0/−2", "above_valence_edge_in_hse06_ev": {"mean": 2.64, "standard_deviation": 0.5, "sites": 6}, "below_conduction_edge_in_hse06_ev": {"mean": 2.82, "standard_deviation": 0.44, "sites": 6}, "above_valence_edge_by_site_in_hse06_ev": [3.23, 3.27, 2.06, 2.28, 2.5, 2.51], "above_valence_edge_in_r2scan_ev": {"mean": 1.86, "standard_deviation": 0.48, "sites": 6}}], "vertical_levels": [{"from_charge": "+1", "to_charge": "0", "above_valence_edge_in_hse06_ev": {"mean": 2.33, "standard_deviation": 0.31, "sites": 3}, "below_conduction_edge_in_hse06_ev": {"mean": 3.14, "standard_deviation": 0.42, "sites": 3}, "above_valence_edge_by_site_in_hse06_ev": [2.31, null, null, 2.03, 2.65, null], "notes_on_hse06": ["At 3 of the 6 sites there is no value, as a carrier lay away from the defect, the orbital nearest the gap wasn't the defect's, the changed state wasn't found on it, or a calculation failed. The mean leaves such sites out."]}, {"from_charge": "0", "to_charge": "+1", "above_valence_edge_in_hse06_ev": {"mean": -0.31, "standard_deviation": 0.21, "sites": 3}, "below_conduction_edge_in_hse06_ev": {"mean": 5.78, "standard_deviation": 0.35, "sites": 3}, "above_valence_edge_by_site_in_hse06_ev": [-0.37, null, null, -0.48, -0.07, null], "notes_on_hse06": ["At 3 of the 6 sites it lies within the valence band.", "At 3 of the 6 sites there is no value, as a carrier lay away from the defect, the orbital nearest the gap wasn't the defect's, the changed state wasn't found on it, or a calculation failed. The mean leaves such sites out."]}, {"from_charge": "0", "to_charge": "−1", "above_valence_edge_in_hse06_ev": {"mean": 4.44, "standard_deviation": 0.46, "sites": 6}, "below_conduction_edge_in_hse06_ev": {"mean": 1.03, "standard_deviation": 0.36, "sites": 6}, "above_valence_edge_by_site_in_hse06_ev": [5.03, 4.82, 4.58, 3.8, 4.31, 4.07]}, {"from_charge": "−1", "to_charge": "0", "above_valence_edge_in_hse06_ev": {"mean": 0.83, "standard_deviation": 0.67, "sites": 6}, "below_conduction_edge_in_hse06_ev": {"mean": 4.64, "standard_deviation": 0.61, "sites": 6}, "above_valence_edge_by_site_in_hse06_ev": [1.62, 1.65, 0.13, 0.17, 0.74, 0.65]}, {"from_charge": "−1", "to_charge": "−2", "above_valence_edge_in_hse06_ev": {"mean": 4.71, "standard_deviation": 0.78, "sites": 6}, "below_conduction_edge_in_hse06_ev": {"mean": 0.76, "standard_deviation": 0.7, "sites": 6}, "above_valence_edge_by_site_in_hse06_ev": [5.6, 5.71, 3.92, 4.02, 4.6, 4.4], "notes_on_hse06": ["At 1 of the 6 sites it lies within the conduction band."]}, {"from_charge": "−2", "to_charge": "−1", "above_valence_edge_in_hse06_ev": {"mean": 1.35, "standard_deviation": 0.25, "sites": 6}, "below_conduction_edge_in_hse06_ev": {"mean": 4.12, "standard_deviation": 0.23, "sites": 6}, "above_valence_edge_by_site_in_hse06_ev": [1.69, 1.2, 1.25, 1.47, 0.99, 1.48]}], "u_by_charge_in_hse06_ev": {"0": {"mean": 1.7, "standard_deviation": 0.91, "sites": 3}, "−1": {"mean": 0.48, "standard_deviation": 0.38, "sites": 6}}, "states_in_hse06": [{"charge": "+1", "sites_by_where_its_carriers_lie": {"on or beside the defect": 3, "some trapped elsewhere in the film": 3}, "sites_where_it_is_the_lowest_of_the_charges_tried_somewhere_in_the_gap": 6, "sites_by_unpaired_electrons": {"1": 6}, "sites_by_element_with_most_spin": {"O": 5, "Au": 1}, "the_guests_spin_and_bonds_are_of": "the 3 of these sites with no carrier elsewhere", "spin_on_the_added_Au_where_the_state_has_unpaired_electrons": {"mean": 0.29, "standard_deviation": 0.05, "sites": 3}, "bonds_of_the_added_Au": {"O": {"mean_number": 5.3, "mean_length_angstrom": 2.07}}, "formation_energy_in_r2scan_ev": {"mean": 9.45, "standard_deviation": 0.4, "sites": 6}}, {"charge": "0", "sites_by_where_its_carriers_lie": {"on or beside the defect": 6}, "sites_where_it_is_the_lowest_of_the_charges_tried_somewhere_in_the_gap": 6, "sites_by_unpaired_electrons": {"0": 6}, "bonds_of_the_added_Au": {"O": {"mean_number": 4.3, "mean_length_angstrom": 2.03}}, "formation_energy_in_r2scan_ev": {"mean": 9.51, "standard_deviation": 0.42, "sites": 6}}, {"charge": "−1", "sites_by_where_its_carriers_lie": {"on or beside the defect": 6}, "sites_where_it_is_the_lowest_of_the_charges_tried_somewhere_in_the_gap": 5, "sites_by_unpaired_electrons": {"1": 6}, "sites_by_element_with_most_spin": {"Au": 6}, "spin_on_the_added_Au_where_the_state_has_unpaired_electrons": {"mean": 0.55, "standard_deviation": 0.04, "sites": 6}, "bonds_of_the_added_Au": {"O": {"mean_number": 3.8, "mean_length_angstrom": 2.14}}, "formation_energy_in_r2scan_ev": {"mean": 11.15, "standard_deviation": 0.6, "sites": 6}}, {"charge": "−2", "sites_by_where_its_carriers_lie": {"on or beside the defect": 6}, "sites_where_it_is_the_lowest_of_the_charges_tried_somewhere_in_the_gap": 6, "sites_by_unpaired_electrons": {"0": 6}, "bonds_of_the_added_Au": {"O": {"mean_number": 2.2, "mean_length_angstrom": 2.05}}, "formation_energy_in_r2scan_ev": {"mean": 13.23, "standard_deviation": 0.86, "sites": 6}}], "film": {"cells": 6, "atoms_in_a_cell": {"Al": 44, "O": 66}, "atoms_of_all_its_cells_by_number_of_bonds_in_r2scan": {"Al": {"4": 123, "5": 122, "6": 19}, "O": {"2": 13, "3": 342, "4": 41}}, "density_in_r2scan_rvv10_g_per_cm3": 3.18, "static_dielectric_constant_in_r2scan": 7.95, "electronic_dielectric_constant_in_r2scan": 2.79, "gap_in_hse06_ev": 5.46, "gap_in_r2scan_ev": 4.36, "cells_found_to_trap_one_hole_stably_with_nothing_added_in_hse06": "6 of 6", "level_of_that_hole_above_valence_edge_in_hse06_ev": {"mean": 0.62, "standard_deviation": 0.25, "sites": 6}, "cells_found_to_trap_one_electron_stably_with_nothing_added_in_hse06": "0 of 6"}, "run_times": ["a batch of r²SCAN relaxations in our DFT code, 143 runs (110 atoms): 11 to 665 s each on 16 vCPUs (AMD EPYC, Intel Xeon).", "a batch of r²SCAN single points in our DFT code, 6 runs (110 atoms): 9 to 12 s each on 16 vCPUs (AMD EPYC).", "a batch of HSE06 relaxations in our DFT code, 40 runs (110 atoms): 45 to 2,527 s each on 16 vCPUs (AMD EPYC, Intel Xeon).", "a batch of HSE06 single points in our DFT code, 12 runs (110 atoms): 19 to 3,196 s each on 16 vCPUs (AMD EPYC)."]}